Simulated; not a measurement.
{"formula": "La4CoGe", "space_group": "C2/c", "property": "magnetic ground state among collinear orders", "method": {"name": "r²SCAN", "program": "our DFT code", "known_error": "On metals of V to Ni other than oxides and halides in our tests, it told rightly whether a magnet has a net moment or is an antiferromagnet in 82 of 96, made strong magnets' net moments 14% too large on average, and gave moments to 13 of 22 that have no magnetic order. Its competing phases and elements may have used any of our builds. Put on one zero, their energies agreed within 0.13 meV per atom in nine of ten, but about one magnetic run in fifty ended in another state."}, "notes": ["The moments are spins alone, and a site's is that within a sphere whose radius is about 0.4 of its atom's shortest bond.", "A label such as La1 counts that element's sites, in the structure's order.", "The polarisation is averaged over about 0.1 eV.", "Moments that are too large can reverse the polarisation's sign, as they do in iron.", "r²SCAN puts the magnetic metals Cr, Fe and Co too low in energy beside many of their compounds, so one that has been made can seem unstable, most of all where that element is among its competing phases.", "In our tests r²SCAN made most magnetic metals' net moments too large, a few by over half. A weak moment can be several times too large, and even a large one may not be real."], "caution": "Some of these results are doubtful; see the notes after them.", "structure": {"cell": {"a": 9.047, "b": 14.326, "c": 6.501, "beta": 122.83}, "sites": [["La", "8f", 0.1205, 0.1889, 0.0845], ["La", "8f", 0.2303, 0.4419, 0.3169], ["Co", "4e", 0, 0.0123, 0.25], ["Ge", "4e", 0, 0.6238, 0.25]], "relaxed_in": "r²SCAN", "starting_structure": "a calculated one from the Alexandria database"}, "values": {"magnetic_order": "ferromagnetic", "kind_of_order_is_decided_in_this_method": true, "net_moment_μB_per_formula_unit": 0.8, "magnetisation_T": 0.053, "site_moments_μB": {"La1": 0.07, "La2": -0.04, "Co": 0.73}, "spin_polarisation_at_fermi_level_percent": 24, "list_of_orders": [{"order": "parallel spins", "energy_meV_per_magnetic_atom": 0}, {"order": "spins opposed in none of the Co–Co pairs at 3.27 Å, none at 7.77 Å and half at 7.84 Å", "energy_meV_per_magnetic_atom": 13.3}, {"order": "spins opposed in none of the Co–Co pairs at 3.27 Å, all at 7.77 Å and half at 7.84 Å", "energy_meV_per_magnetic_atom": 16.4}, {"order": "spins opposed in none of the Co–Co pairs at 3.27 Å, none at 7.77 Å and all at 7.84 Å", "energy_meV_per_magnetic_atom": 24}, {"order": "spins opposed in all of the Co–Co pairs at 3.27 Å, none at 7.77 Å and none at 7.84 Å (0.4 μB on Co)", "energy_meV_per_magnetic_atom": 36}]}, "ground_state": {"method": "r²SCAN", "program": "our DFT code", "energy_above_hull_meV_per_atom": 80}, "repeats": [{"of": "relaxation and ground state", "report": ["It gave no result. It was stopped before it finished."], "run_times": {"this_calculation": ["VASP, r²SCAN single point, 2 runs (12 atoms, light settings): 37 min (60 k-points) and 97 min (16 k-points, spin-polarised) on 4 vCPUs (AMD EPYC).", "VASP, r²SCAN single point, 8 runs (spin-polarised, light settings): from 59 min (12 atoms, 60 k-points) to 5.3 h (24 atoms, 40 k-points) on 16 vCPUs, summing to 16 h.", "The learned potential PET-OMat, finite-difference Hessian to precondition DFT's relaxation, 3 runs: from 10 s to 13 s (both of those: 12 atoms) on 4 vCPUs (AMD EPYC), summing to 34 s.", "VASP, r²SCAN relaxation (12 atoms, 60 k-points, spin-polarised, 3 steps): 2.0 h on 16 vCPUs (Intel Xeon).", "VASP, r²SCAN relaxation (12 atoms, 288 k-points, spin-polarised, 3 steps): 4.9 h on 32 vCPUs (AMD EPYC).", "VASP, r²SCAN single point, unfinished, 7 runs (spin-polarised): from 6.0 h (24 atoms, 36 k-points, light settings) to 6.0 h (12 atoms, 160 k-points) on 16 vCPUs, summing to 42 h.", "VASP, r²SCAN single point, unfinished, 2 runs (spin-polarised): 10 h (48 atoms, 20 k-points, light settings) and 10 h (24 atoms, 80 k-points) on 32 vCPUs (AMD EPYC).", "VASP, r²SCAN relaxation, unfinished (24 atoms, 30 k-points, spin-polarised): 5.0 h on 32 vCPUs (AMD EPYC).", "Together these used 1929 vCPU-hours."]}}], "notes_on_the_results": {"notes": ["By their coarse meshes of k-points, the list's energies can be several meV off.", "This is the lowest state found from 11 collinear starts. The list's distances and energies, per Co, are from rougher runs with fewer k-points, on the structure relaxed from parallel spins. With the two compared states relaxed and with the full k-points, the best other state of short period (spins opposed in none of the pairs at 3.27 Å, all at 7.77 Å and half at 7.84 Å) lies 14.9 meV per Co higher. An order that turns over less often, as with two layers up and two down, or unevenly, as with one spin in four, lies closer to parallel spins, at +10.5 meV per Co with the full k-points, but isn't counted as the best other state. The list leaves out further states, from +26 up."]}}